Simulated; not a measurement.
{"title": "Diffusion of Co through OsAl, by Al vacancies", "series": ["Co in intermetallic compounds, on a host atom's site", "Guests in OsAl, on the Al site"], "method": "Plane-wave PAW DFT in our DFT code, in a neutral periodic cell of the ideal crystal, of fixed size, at 0 K, with no zero-point energy or spin–orbit coupling. The learned potentials PET-MAD-S 1.6 and PET-OMat-S 1.0 proposed starting structures, and give none of the values. r²SCAN relaxed them with quicker settings: a 2×2×2 k-mesh, a smearing of 0.2 eV, coarser grids, larger cores for a host's late metals, and plane waves that fade out around 390 eV. r²SCAN's energies are single points at those structures, on a 5×5×5 mesh (interpolated from a coarser one) with that cutoff at 570 eV and a search for lower electronic and magnetic states, and are extrapolated from a smearing of 0.1 eV to none. PBEsol, RPBE and optB86b-vdW gave single points on the coarse mesh, with spin only where r²SCAN has moments and with those structures stretched to each one's own lattice, and take r²SCAN's correction for the mesh.", "search": "As the barrier was high, each potential led a search of its own. In the one that is kept, the potential found 15 forms and tried 84 paths between them. Over both, r²SCAN made 40 relaxations, screened the saddles that could matter by single points, and made 15 climbing-image elastic bands, from bent starts. No saddle's vibrations were calculated. The search allows one vacancy, within 5.4 Å of the guest, and at most one host atom on a wrong site, so it leaves out clusters of vacancies. This is diffusion through the perfect lattice, while in a real film grain boundaries are often much faster.", "definitions": "The migration barrier is the highest saddle of the lowest path found on which the guest can travel without end, over the defect's lowest form. The pair has to travel as a whole, so the vacancy must also get round the guest, or leave it and come back. A binding energy is positive where the two attract. The activation energies are the highest saddle over the lone guest on its site, with and without the cost of making the vacancy, and hold at low temperature while few guests are paired. But where a vacancy costs less than the binding energy, most guests on these sites are paired in equilibrium, so the one with equilibrium vacancies counts from the pair, and equals the migration barrier. Clusters aren't allowed for. A guest that prefers another sort of site has to pay that difference too. A removed host atom goes to a reservoir at either of two limits. Each is where the host meets that pure element (hexagonal close-packed Os; face-centred cubic Al) or, if that comes first, where the other element's vacancies cost nothing. Each method has its own limits, which are named as in r²SCAN. These are outer bounds, which ignore antisites, the host's other compounds and any that the guest would form. A relaxation volume is by how much the defect would swell a free crystal, and directions are on the conventional cell's three axes.", "known_errors": "Against measurements, the main method's activation energies with equilibrium vacancies, taken at a pure element's chemical potential or midway between the two and not at these records' narrower limits, were 51% off on average (2.25 eV, and at worst 101% too high, for Mo in MoSi₂) for 10 cases in TiC, ZrC, NbC, NiAl, MoSi₂, TiSi₂, CoSi₂ and TiN, and 9 were too high. That misses our mark for the values. The other functionals erred alike. The cell's size and the search's limits explain a part. The rest, which wasn't tested, is probably that real samples are off stoichiometry, and diffuse by clusters of defects or along boundaries. So diffusion in a real film may be many decades faster. The barrier wasn't checked apart from the other terms. In tests, a final mesh 1.6 times as dense moved 9 barriers by 0.01 eV on average (0.4% of their size, and 0.03 eV at most), and 21 vacancies' formation energies by 0.03 eV on average (1.4% of their size, and 0.13 eV at most). Cells of twice the size moved 14 barriers by 0.09 eV on average (3.0% of their size, and 0.39 eV at most), and 12 vacancies' formation energies by 0.07 eV on average (2.3% of their size, and 0.29 eV at most). VASP in our DFT code's place moved 7 barriers by 0.01 eV on average (0.3% of their size, and 0.02 eV at most), and 4 vacancies' formation energies by 0.01 eV on average (0.3% of their size, and 0.02 eV at most). The search can miss a lower path or form. Of 53 routes that a test searched again, twice as hard and with other potentials, 4 ended with a saddle or a resting form over 0.1 eV lower, and 2 with one that much higher, by up to 23% of the barrier. Binding energies are less sure in proportion. The denser mesh moved 7 of them by 0.03 eV on average (9% of their size, and 0.06 eV at most), and the larger cells moved 10 by 0.04 eV (10%, and 0.14 eV at most).", "doubts": ["Some of these results are doubtful; see the notes after them."], "host": {"name": "OsAl", "structure": "CsCl type", "space_group": "Pm-3m (221)", "r²SCAN lattice constants, Å": [2.998, 2.998, 2.998], "r²SCAN bulk modulus, GPa": 253, "supercell": "108 sites, at least 12.72 Å from their images", "formation energy, eV per atom": {"r²SCAN": -0.44, "PBEsol": -0.35, "RPBE": -0.36, "optB86b-vdW": -0.37}, "r²SCAN mean Bader charges, e": {"Os": -2.29, "Al": 2.29}, "r²SCAN chemical potentials, in eV from the pure elements'": {"Os-rich": {"Os": 0.0, "Al": -0.89}, "Al-rich": {"Os": -0.89, "Al": 0.0}}}, "values": {"migration barrier, eV": {"r²SCAN": 4.03, "PBEsol": 4.07, "RPBE": 3.76, "optB86b-vdW": 3.8}, "vacancy's formation energy, eV": {"against pure Al": {"r²SCAN": 3.09, "PBEsol": 3.01, "RPBE": 2.78, "optB86b-vdW": 2.98}, "Os-rich": {"r²SCAN": 2.2, "PBEsol": 2.31, "RPBE": 2.06, "optB86b-vdW": 2.25}, "Al-rich": {"r²SCAN": 3.09, "PBEsol": 3.01, "RPBE": 2.78, "optB86b-vdW": 2.98}}, "activation energy with equilibrium vacancies, eV": {"Os-rich": {"r²SCAN": 6.11, "PBEsol": 6.04, "RPBE": 5.5, "optB86b-vdW": 5.72}, "Al-rich": {"r²SCAN": 6.99, "PBEsol": 6.75, "RPBE": 6.23, "optB86b-vdW": 6.45}}, "the lone vacancy": "It rebuilds itself, which gains 1.41 eV in r²SCAN with the quicker settings. Empty or shared site: Os. An atom of Os stands on a site of Al.", "binding energy of the lowest pair, eV": {"r²SCAN": 0.13, "PBEsol": 0.33, "RPBE": 0.31, "optB86b-vdW": 0.33}, "activation energy at a fixed concentration of vacancies, eV": {"r²SCAN": 3.9, "PBEsol": 3.74, "RPBE": 3.45, "optB86b-vdW": 3.47}, "the path's highest hop that moves the guest": {"in which": "the guest moves 2.51 Å", "its top over the lowest pair, eV": {"r²SCAN": 1.93, "PBEsol": 1.99, "RPBE": 1.76, "optB86b-vdW": 1.88}}, "directions": "That barrier is for travel in all three dimensions.", "agreement": "r²SCAN, PBEsol, RPBE and optB86b-vdW put the migration barrier from 3.76 to 4.07 eV, a spread of 8% of r²SCAN's value."}, "rates": {"about": "Each is log₁₀ of a rate in s⁻¹, as ν exp(−E/kT) with that functional's energy. ν is 7.2 THz, the frequency in a sine-shaped well of the limiting hop's r²SCAN height, length and mass. That leaves out the entropy and the number of equivalent hops, which can add two or more decades, and an error of 0.1 eV is 0.75 decades at 400 °C.", "one pair's passages over the highest saddle": {"100 °C": {"r²SCAN": -41.6, "PBEsol": -42.1, "RPBE": -37.9, "optB86b-vdW": -38.4}, "400 °C": {"r²SCAN": -17.3, "PBEsol": -17.6, "RPBE": -15.3, "optB86b-vdW": -15.6}, "800 °C": {"r²SCAN": -6.1, "PBEsol": -6.2, "RPBE": -4.8, "optB86b-vdW": -5.0}}}, "the lowest form, in r²SCAN": {"form": "The guest is on a site of Al, 0.19 Å from its centre. Empty or shared site: Os (2.4 Å from the guest). An atom of Os (2.6 Å from the guest) stands on a site of Al.", "guest's nearest atoms' distances, Å": {"Os": [2.54, 2.54, 2.54, 2.58, 2.6, 2.6, 2.64, 2.69], "Al": [2.9, 2.91, 3.13, 3.14, 3.16]}, "guest's Bader charge, e": 0.35, "guest's Bader volume, Å³": 10.7, "guest's moment, μB": 1.79, "relaxation volume, Å³": -3.5, "guest's moment in the other methods, μB": {"PBEsol": 0.37, "RPBE": 0.95, "optB86b-vdW": 0.39}, "atoms around the guest (x y z from it, Å)": "Os 1.41 -1.35 1.63; Os 1.37 1.64 -1.37; Os -1.62 -1.35 -1.41; Os -1.57 -1.32 1.56; Os 1.38 1.57 1.55; Os -1.55 1.57 -1.38; Os 0.06 -2.64 -0.06; Os -1.55 1.56 1.54; Al -0.06 0.12 -2.89; Al 2.91 0.12 0.06; Al -0.10 0.15 3.13; Al -3.14 0.15 0.09; Al -0.11 3.16 0.10"}, "the highest saddle, in r²SCAN": {"on a hop in which": "an atom of Al moves 3.04 Å", "that atom's nearest atoms' distances, Å": {"Os": [2.36, 2.36, 2.37, 2.37]}, "guest's nearest atoms' distances, Å": {"Os": [2.52, 2.52, 2.57, 2.57, 2.58, 2.58, 2.58, 2.59], "Al": [2.99, 3.01, 3.02, 3.06, 3.06]}, "guest's Bader charge, e": 0.41, "guest's Bader volume, Å³": 9.8, "guest's moment, μB": 2.02, "relaxation volume, Å³": -0.3, "guest's moment in the other methods, μB": {"PBEsol": 0.89, "RPBE": 1.14, "optB86b-vdW": 0.84}, "atoms around the guest (x y z from it, Å)": "Os -1.56 -1.40 1.41; Os -1.56 -1.40 -1.41; Os 1.48 1.46 1.51; Os 1.48 1.46 -1.51; Os -1.30 1.47 -1.67; Os -1.30 1.48 1.67; Os 1.51 -1.51 1.45; Os 1.51 -1.51 -1.46; Al 0.03 2.99 0.00; Al -0.03 -3.01 0.00; Al 3.02 0.00 0.00; Al 0.06 -0.11 3.06; Al 0.06 -0.12 -3.06; Al -2.98 1.48 0.00"}, "path": {"about": "Energies here are r²SCAN's with the quicker settings, over form A, which is the lowest with the final ones. These hops can be repeated without end, and each round advances the guest by 4.24 Å along [1 0 1] on average.", "forms": {"A": {"energy, eV": 0.0, "form": "The guest is on a site of Al, 0.19 Å from its centre. Empty or shared site: Os (2.4 Å from the guest). An atom of Os (2.6 Å from the guest) stands on a site of Al."}, "B": {"energy, eV": 1.37, "form": "The guest is on a site of Os, 0.05 Å from its centre. Empty or shared site: Al (2.6 Å from the guest). An atom of Os (2.5 Å from the guest) stands on a site of Al."}, "C": {"energy, eV": 1.67, "form": "The guest is on a site of Os, 0.07 Å from its centre. Empty or shared site: Al (2.6 Å from the guest). An atom of Os (2.5 Å from the guest) stands on a site of Al."}, "D": {"energy, eV": 0.09, "form": "The guest is on a site of Al, 0.08 Å from its centre. Empty or shared site: Os (2.5 Å from the guest). An atom of Os (4.0 Å from the guest) stands on a site of Al."}, "E": {"energy, eV": 1.62, "form": "The guest is on a site of Al, 0.04 Å from its centre. Empty site: Al (4.2 Å from the guest)."}, "F": {"energy, eV": 1.46, "form": "The guest is on a site of Al, 0.03 Å from its centre. Empty site: Al (3.0 Å from the guest)."}}, "hops": [{"from": "A", "to": "B", "in which": "the guest moves 2.41 Å", "top, eV": 1.84}, {"from": "B", "to": "C", "in which": "an atom of Al moves 3.01 Å", "top, eV": 3.91}, {"from": "C", "to": "D", "in which": "the guest moves 2.51 Å", "top, eV": 1.97}, {"from": "D", "to": "E", "in which": "an atom of Os moves 2.23 Å", "top, eV": 2.29}, {"from": "E", "to": "F", "in which": "an atom of Al moves 3.04 Å", "top, eV": 4.13}, {"from": "F", "to": "E", "in which": "an atom of Al moves 3.04 Å", "top, eV": 4.13}, {"from": "E", "to": "D", "in which": "an atom of Os moves 2.23 Å", "top, eV": 2.29}, {"from": "D", "to": "C", "in which": "the guest moves 2.51 Å", "top, eV": 1.97}, {"from": "C", "to": "B", "in which": "an atom of Al moves 3.01 Å", "top, eV": 3.91}, {"from": "B", "to": "A", "in which": "the guest moves 2.41 Å", "top, eV": 1.84}]}, "notes_on_the_results": {"doubts": ["A host atom's hop limits the path, and atoms can take wrong sites well under its top. Cycles with two host atoms on wrong sites weren't tried, so the barrier is an upper bound."]}, "run_times": ["r²SCAN relaxation of the perfect supercell, in our DFT code (108 atoms): 31 s on 16 vCPUs (AMD EPYC).", "r²SCAN single points at the full cutoff, on the fine mesh with a search for lower electronic states, and on the coarse mesh, in our DFT code, 9 runs (107 to 108 atoms): 36 to 69 s each on one H100.", "single points in PBEsol, RPBE, optB86b-vdW, in our DFT code, 4 runs (107 to 108 atoms): 12 to 172 s each on one H100.", "relaxations of a reference crystal or molecule in each functional, in our DFT code, 8 runs (1 to 2 atoms): 6 to 39 s each on 8 vCPUs (AMD EPYC).", "a search for forms and paths with the learned potential PET-MAD-S 1.6, which only proposes structures (107 atoms): 881 s on 8 vCPUs (AMD EPYC).", "a stretch of the search for the lowest path, which is many r²SCAN relaxations and elastic bands, in our DFT code, 2 runs (107 atoms): 297 to 482 s each on one H100.", "a search for forms and paths with the learned potential PET-OMat-S 1.0, which only proposes structures (107 atoms): 822 s on 8 vCPUs (AMD EPYC).", "a search for single sites' forms with the learned potential PET-MAD-S 1.6, which only proposes structures, 2 runs (107 to 108 atoms): 49 to 162 s each on 4 vCPUs (AMD EPYC, Intel Xeon).", "r²SCAN relaxations of one site, in our DFT code, 2 runs (107 to 108 atoms): 82 to 256 s each on 8 vCPUs (AMD EPYC, AMD EPYC 9755)."]}